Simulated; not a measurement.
{"formula": "Cs2CdGe3S8", "space_group": "P2_12_12_1", "property": "relaxed structure and ground state", "method": {"name": "PBE", "program": "VASP 6.6.1", "in_general": "The crystal is relaxed with density functional theory in VASP, a plane-wave PAW code, using PBE, a GGA functional, with spin. DFT starts from a learned potential's guess (PET-MAD or PET-OMat) where that lies near the starting structure, and from the starting structure too where the guess goes far. A few collinear magnetic orders are tried wherever a moment survives, and the relaxation keeps the starting symmetry unless such an order lowers it. All this is at 0 K, for perfectly ordered crystals, without zero-point energy, spin–orbit coupling, a Hubbard U or long-range dispersion forces. VASP gives the energies, forces and stresses, and our own optimiser moves the atoms and the cell, with the stress corrected for the finite cutoff."}, "values": {"volume_Å3_per_atom": 32.02, "density_g_per_cm3": 3.16, "formation_energy_eV_per_atom": -0.713, "band_gap_eV": 2.34, "least_direct_gap_eV": 2.34, "magnetic_order": "none"}, "structure": {"cell": {"a": 7.574, "b": 13.643, "c": 17.353}, "sites": [["Cs", "4a", 0.2242, 0.2129, 0.3488], ["Cs", "4a", 0.2467, 0.1358, 0.9408], ["Cd", "4a", 0.0264, 0.9929, 0.6485], ["Ge", "4a", 0.0292, 0.5332, 0.3482], ["Ge", "4a", 0.2274, 0.5462, 0.6814], ["Ge", "4a", 0.2399, 0.5442, 0.021], ["S", "4a", 0.0026, 0.1107, 0.7628], ["S", "4a", 0.0127, 0.4304, 0.2427], ["S", "4a", 0.0087, 0.0992, 0.5257], ["S", "4a", 0.0143, 0.4257, 0.451], ["S", "4a", 0.2113, 0.1242, 0.1498], ["S", "4a", 0.205, 0.3884, 0.6385], ["S", "4a", 0.2348, 0.385, 0.0622], ["S", "4a", 0.2353, 0.3741, 0.8478]], "relaxed_in": "PBE", "starting_structure": "a measured one from the Crystallography Open Database", "before_relaxation": {"space_group": "P2_12_12_1", "cell": {"a": 7.419, "b": 12.51, "c": 17.084}, "sites": [["Cs", "4a", 0.231, 0.1928, 0.3487], ["Cs", "4a", 0.2479, 0.1322, 0.9452], ["Cd", "4a", 0.0298, 0.9992, 0.6518], ["Ge", "4a", 0.029, 0.5297, 0.3461], ["Ge", "4a", 0.2315, 0.5481, 0.6774], ["Ge", "4a", 0.239, 0.5552, 0.0172], ["S", "4a", 0.0041, 0.1182, 0.7701], ["S", "4a", 0.009, 0.4218, 0.2393], ["S", "4a", 0.0097, 0.1158, 0.5307], ["S", "4a", 0.0124, 0.4124, 0.448], ["S", "4a", 0.2104, 0.1294, 0.15], ["S", "4a", 0.2138, 0.3768, 0.6371], ["S", "4a", 0.2323, 0.3833, 0.056], ["S", "4a", 0.2336, 0.3716, 0.8437]]}}, "measured": ["Measured at an unlisted temperature: a = 7.419 Å, b = 12.510 Å and c = 17.084 Å (Morris et al., Chemistry of Materials, 2013; COD 4001809). The relaxed volume is 13.1% larger. In the measured cell, the relaxed fractional coordinates put every atom within 0.26 Å of its measured place."], "notes_on_the_results": {"notes": ["Relaxed Cs₂CdGe₃S₈: space group P2_12_12_1, 56 atoms in the primitive cell, 32.02 Å³ per atom, 3.16 g/cm³", "Neighbours: Cs1 has 8 S at 3.66 to 4.17 Å [2 more S at 4.52 to 4.54 Å]. Cs2 has 9 S at 3.62 to 4.00 Å. Cd has 4 S (1 at 2.55, 2 at 2.56 and 1 at 2.58 Å) [CdS₄ tetrahedron, angles 102 to 116°]. Ge1, Ge2 and Ge3 have 4 S at 2.18 to 2.31 Å [GeS₄ tetrahedron, angles 96 to 118°]. S1 and S5 have 1 Ge at 2.18 to 2.20 Å, 1 Cd at 2.55 to 2.56 Å (Ge–S–Cd 98 to 107°) and 2 Cs at 3.62 to 3.74 Å. S2, S4 and S6 have 2 Ge at 2.26 to 2.31 Å (84 to 105° apart) and 2 Cs at 3.76 to 4.17 Å. S3 has 1 Ge at 2.18 Å, 1 Cd at 2.58 Å (Ge–S–Cd 99°) and 3 Cs (1 at 3.81, 1 at 3.99 and 1 at 4.00 Å). S7 has 2 Ge at 2.29 Å (84° apart) and 3 Cs (1 at 3.71, 1 at 3.89 and 1 at 4.00 Å). S8 has 1 Ge at 2.19 Å, 1 Cd at 2.56 Å (Ge–S–Cd 105°) and 1 Cs at 3.63 Å. The shortest Ge–Ge distance is 3.05 Å and Cd–Ge 3.60 Å.", "Formation energy: −0.713 eV per atom, from bcc Cs (space group Im-3m), hcp Cd (space group P6_3/mmc), Ge (space group Fd-3m) and orthorhombic S₈ (space group Fddd).", "Magnetism: no moments survive from a start with parallel spins.", "Band gap (PBE): 2.34 eV, direct, at a point near k = (0, 0.11, 0). Here k is in the reciprocal axes of the conventional cell."]}, "run_times": {"this_calculation": ["The learned potential PET-MAD, first guess at the structure, which DFT may not use (56 atoms): 31 s on 4 vCPUs (Intel Xeon).", "VASP, PBE single point, 2 runs (56 atoms): 8.9 min (4 k-points, spin-polarised, light settings) and 19 min (16 k-points) on 32 vCPUs (AMD EPYC).", "The learned potential PET-OMat, finite-difference Hessian to precondition DFT's relaxation (56 atoms): 20 s on 4 vCPUs (AMD EPYC).", "VASP, PBE relaxation (56 atoms, 4 k-points, 8 steps): 44 min on 32 vCPUs (AMD EPYC).", "VASP, PBE single point with band energies (56 atoms, 6 k-points, bands at 63 k-points): 72 min on 32 vCPUs (AMD EPYC).", "Together these used 77 vCPU-hours."]}}